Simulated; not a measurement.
{"formula": "Au2PdAl", "space_group": "P4/mmm", "property": "relaxed structure and formation energy", "method": {"name": "r²SCAN", "program": "our DFT code", "known_error": "On alloys and other crystals with few anions or none in our tests, it missed measured formation enthalpies by 0.05 eV per atom and volumes by 1.5% on average. Its competing phases and elements may have used any of our builds. Put on one zero, their energies agreed within 0.13 meV per atom in nine of ten, but about one magnetic run in fifty ended in another state."}, "notes": ["A learned potential took the relaxation's first steps, and DFT finished it. No distortion of lower symmetry was looked for, except any that an order of spins or orbitals brings, so the crystal may be unstable against one.", "The values with spin–orbit coupling rest on a further run, with no atom moved. All the others leave it out. In our tests on six compounds, our DFT code and VASP differed by 0.01 eV per atom on average in the coupling's effect on the formation energy.", "The hull is built from a list of measured and predicted phases of these elements, in the same method. Most of those were relaxed by a learned potential and then loosely by DFT, which in a few left the potential's cell as it was.", "In our tests the cohesive energies of 22 transition metals missed by 0.4 eV per atom on average, and a compound carries its elements' errors in proportion.", "The states at the Fermi level are averaged over about 0.1 eV.", "The formation energy is relative to fcc Au, fcc Pd (ferromagnetic in r²SCAN, unlike the real metal; the moments lower that metal by about 10 meV per Pd atom) and fcc Al."], "structure": {"cell": {"a": 3.997, "c": 3.982}, "sites": [["Au", "2e", 0, 0.5, 0.5], ["Pd", "1a", 0, 0, 0], ["Al", "1c", 0.5, 0.5, 0]], "relaxed_in": "r²SCAN", "before_relaxation": {"source": "a calculated one from the Alexandria database", "space_group": "P4/mmm", "cell": {"a": 4.021, "c": 4.045}, "sites": [["Au", "2e", 0, 0.5, 0.5], ["Pd", "1a", 0, 0, 0], ["Al", "1c", 0.5, 0.5, 0]]}}, "values": {"formation_energy_eV_per_atom": -0.391, "energy_above_hull_meV_per_atom": 76, "cohesive_energy_eV_per_atom": 4.03, "band_gap_eV": 0.0, "states_at_fermi_level_per_eV_per_atom": 0.47, "unenhanced_sommerfeld_coefficient_mJ_per_K2_per_mol_of_atoms": 1.1, "density_g_per_cm3": 13.76, "volume_Å3_per_atom": 15.9, "magnetic_order": "none", "formation_energy_with_spin_orbit_eV_per_atom": -0.407, "band_gap_with_spin_orbit_eV": 0.0, "states_at_fermi_level_with_spin_orbit_per_eV_per_atom": 0.47, "dimensions_of_bonding": 3, "is_polar": false, "nearest_neighbours_Å": {"Au–Al": 2.82, "Au–Pd": 2.82}, "neighbours": {"Au": "4 Pd at 2.82 Å, 4 Al at 2.82 Å and 4 Au at 2.83 Å [cuboctahedron]", "Pd": "8 Au at 2.82 Å and 4 Al at 2.83 Å [cuboctahedron]", "Al": "8 Au at 2.82 Å and 4 Pd at 2.83 Å [cuboctahedron]"}, "shortest_distances_of_other_pairs_Å": {"Pd–Pd": 3.98, "Al–Al": 3.98}, "lowest_mixture_of_other_formulas": [{"formula": "PdAuAl", "space_group": "P-62m", "share_of_atoms": 0.75, "formation_energy_eV_per_atom": -0.622, "structure_is_by_analogy": true}, {"formula": "Au", "share_of_atoms": 0.25}], "energy_above_that_mixture_meV_per_atom": 76}, "notes_on_the_results": {"notes": ["Another structure of this formula, one from Alexandria in space group Fmmm, lies 38 meV per atom below the crystal. That structure has a formation energy of −0.429 eV per atom and 16.0 Å³ per atom, and is listed with 8 atoms in its primitive cell. On its own mesh of k-points, that structure's gap is zero in r²SCAN.", "No lower state came from starting with parallel or opposed spins."]}, "run_times": {"relaxation_and_ground_state": ["The learned potential PET-MAD, first guess at the structure, which DFT may not use (4 atoms): 9 s on 4 vCPUs (AMD EPYC).", "Our DFT code, r²SCAN single point, 13 runs: from 6 s (4 atoms, 128 k-points, spin-polarised) to 23 s (8 atoms, 320 k-points, spin-polarised, light settings) on 4 vCPUs (Intel Xeon), summing to 2.4 min.", "Our DFT code, r²SCAN relaxation (4 atoms, 588 k-points, 6 steps): 12 s on 4 vCPUs (Intel Xeon).", "Our DFT code, r²SCAN relaxation (4 atoms, 3,168 k-points, 4 steps): 9 s on 16 vCPUs (AMD EPYC).", "Our DFT code, r²SCAN single point with band energies (4 atoms, 686 k-points, bands at 307 k-points): 13 s on 4 vCPUs (Intel Xeon).", "Our DFT code, r²SCAN single point with density of states (4 atoms, 2,000 k-points): 24 s on 4 vCPUs (Intel Xeon).", "Our DFT code, r²SCAN+SOC single point with density of states (4 atoms, 2,000 k-points): 15 s on 16 vCPUs (AMD EPYC).", "Together these used 20 vCPU-minutes."]}}